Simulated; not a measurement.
{"formula": "Na2InAlS4", "space_group": "I-4", "property": "electric field gradients and quadrupole couplings", "method": {"name": "r²SCAN+rVV10", "program": "dft", "known_error": "In our tests on 74 crystals, 83 quadrupole couplings of various elements lay typically 10% from the measured ones, and within 25% four times in five, though small ones can be far off."}, "notes": ["The gradients are for atoms at rest. Vzz is the tensor's principal value of largest size. A coupling is the size of eQVzz/h, for the isotope's tabulated quadrupole moment Q (Stone, IAEA, INDC(NDS)-0833, 2021). A site's number counts its element's sites in the structure's order.", "Spin–orbit coupling is left out, which can move the gradients at and beside In. In our tests it moved some heavy elements' by next to nothing, and Bi's in Bi₂Se₃ by over half.", "The remaining notes are on the crystal's structure and ground state.", "The gap in r²SCAN+rVV10 is typically 20 to 30% too narrow, by our tests."], "caution": "Some of these results are doubtful; see the notes after them.", "values": {"sites": {"Na1": {"Vzz_1e21_V_per_m2": 1.01, "asymmetry": 0.0, "isotope": "23Na", "quadrupole_coupling_size_MHz": 2.54, "highest_NQR_line_MHz": 1.27}, "Na2": {"Vzz_1e21_V_per_m2": 1.21, "asymmetry": 0.0, "isotope": "23Na", "quadrupole_coupling_size_MHz": 3.05, "highest_NQR_line_MHz": 1.53}, "In": {"Vzz_1e21_V_per_m2": 5.43, "asymmetry": 0.0, "isotope": "115In", "quadrupole_coupling_size_MHz": 101, "highest_NQR_line_MHz": 16.9}, "Al": {"Vzz_1e21_V_per_m2": 1.51, "asymmetry": 0.0, "Vzz_axis": "along c", "isotope": "27Al", "quadrupole_coupling_size_MHz": 5.34, "highest_NQR_line_MHz": 1.6}, "S": {"Vzz_1e21_V_per_m2": 8.01, "asymmetry": 0.82, "isotope": "33S", "quadrupole_coupling_size_MHz": 13.4, "highest_NQR_line_MHz": 7.43}}}, "structure": {"cell": {"a": 6.412, "c": 9.293}, "sites": [["Na", "2a", 0, 0, 0], ["Na", "2c", 0, 0.5, 0.25], ["In", "2b", 0, 0, 0.5], ["Al", "2d", 0, 0.5, 0.75], ["S", "8g", 0.1995, 0.266, 0.6326]], "relaxed_in": "r²SCAN+rVV10", "starting_structure": "a calculated one, made by putting other elements into a structure from the Materials Project or the Crystallography Open Database and relaxing it with the learned potential PET-OMat"}, "ground_state": {"method": "r²SCAN+rVV10", "program": "dft", "energy_above_hull_meV_per_atom": 36, "magnetic_order": "none"}, "notes_on_the_results": {"notes": ["By Löwdin's projections, Al's p orbital along the axis of Vzz holds 0.52 electrons, and the two across it 0.55 each on average. These counts move charge from anions to cations, so they compare only between sites with like neighbours, and to about 0.03 electron. In our tests an imbalance of under 0.2 electron followed the gradient poorly.", "Where the asymmetry is near 1, Vzz's sign and axis say little."]}, "run_times": {"this_property": ["r²SCAN+rVV10 single point with electric field gradients (8 atoms, 6×6×6 k-mesh): 21 s on 4 vCPUs (Intel Xeon).", "r²SCAN+rVV10 single point (8 atoms, 6×6×6 k-mesh): 19 s on 4 vCPUs (Intel Xeon).", "Together these used 2.7 vCPU-minutes."]}}